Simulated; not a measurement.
{"formula": "C8H7IO2Ru", "space_group": "P-1", "property": "refractive index and optical absorption", "method": {"name": "r²SCAN+rVV10 by independent particles, moved to HSE06's gap, without excitons, local fields, phonons or spin–orbit coupling", "program": "dft", "known_error": "In our tests on three crystals of molecules or rare-gas atoms the refractive index was 6 to 9% too high, partly because their relaxed cells are denser than the measured ones."}, "notes": ["If p, d or f levels of I form a band edge, spin–orbit coupling mixes them, which can brighten a weak or forbidden transition, though not one that parity forbids, and can shrink the spread between polarisations.", "If this gap lies between the filled and the empty d levels of Ru, excitations within that shell can absorb light far below it.", "The onsets rest on HSE06's gap, which is too narrow in such crystals, and leave out excitons, which lower a real edge and so take back much of that error, or reverse it. In our two tests, that gap lay 0.3 and 0.4 eV above the measured edge of absorption.", "Coordinates of k are in the reciprocal axes of the conventional cell.", "The remaining notes are on the crystal's structure and ground state.", "In a crystal of molecules, the gap in r²SCAN+rVV10 was typically 35 to 45% narrower than by G₀W₀ in our tests."], "caution": "Some of these results are doubtful; see the notes after them.", "structure": {"cell": {"a": 6.808, "b": 7.354, "c": 9.906, "alpha": 93.11, "beta": 95.58, "gamma": 107.79}, "sites": [["Ru", "2i", 0.0298, 0.2257, 0.23], ["H", "2i", 0.1656, 0.7961, 0.2979], ["H", "2i", 0.1628, 0.8984, 0.4643], ["H", "2i", 0.2667, 0.2803, 0.5088], ["H", "2i", 0.3272, 0.0541, 0.1051], ["H", "2i", 0.3534, 0.5751, 0.3477], ["H", "2i", 0.3861, 0.4322, 0.0978], ["H", "2i", 0.4005, 0.8931, 0.4076], ["C", "2i", 0.0972, 0.7247, 0.9331], ["C", "2i", 0.1297, 0.6629, 0.6716], ["C", "2i", 0.2491, 0.9108, 0.3763], ["C", "2i", 0.2836, 0.1024, 0.3244], ["C", "2i", 0.2903, 0.2716, 0.4026], ["C", "2i", 0.3204, 0.1512, 0.1888], ["C", "2i", 0.333, 0.427, 0.317], ["C", "2i", 0.3543, 0.3516, 0.1855], ["O", "2i", 0.1758, 0.6906, 0.0323], ["O", "2i", 0.2136, 0.5856, 0.6046], ["I", "2i", 0.2593, 0.1285, 0.7932]], "relaxed_in": "r²SCAN+rVV10", "starting_structure": "a measured one from the Crystallography Open Database"}, "values": {"refractive_index_at_long_wavelengths": 1.9, "electronic_permittivity": 3.63, "refractive_index_at_589_nm": 1.96, "refractive_index_at_589_nm_by_polarisation": {"at 36° from c": 1.9, "at 37° from b": 1.92, "at 19° from a": 2.07}, "birefringence_at_long_wavelengths": 0.142, "birefringence_at_589_nm": 0.174, "abbe_number": 22, "onset_of_direct_absorption_at_1_per_μm_eV": 3.72, "onset_above_band_gap_eV": 0.28, "onset_of_direct_absorption_at_10_per_μm_eV": 4.46, "direct_absorption_at_589_nm_per_μm": 0, "efficiency_of_an_ideal_solar_cell_0.5_μm_thick_by_direct_absorption_percent": 0.7}, "ground_state": {"method": "r²SCAN+rVV10", "program": "dft", "energy_above_hull_meV_per_atom": 166, "magnetic_order": "none"}, "notes_on_the_results": {"notes": ["Every transition is moved up by 0.88 eV, which makes the least direct gap 3.44 eV, as in HSE06. That is also its band gap.", "The transition across r²SCAN+rVV10's least direct gap, at the zone-boundary point k = (0, 0, 0.5), is forbidden or nearly so: its Kane energy 2|p|²/m is under 0.01 eV. The first transition at that point whose mean Kane energy is 1 eV or more lies 1.04 eV higher.", "Some polarisation reaches 1 per μm at 3.57 eV, and at 3.82 eV all of them do, a spread of 0.25 eV. The first polarisation lies at 39° from c and the last at 27° from b, 80° apart.", "Up to 10 eV, the mean ε₂, smoothed by 0.1 eV, has 5 peaks, of which the lowest in energy and the most prominent are 0.27 at 4.0 eV, 2.9 at 4.6 eV, 5.9 at 6.4 eV and 5.1 at 7.5 eV.", "Spin–orbit coupling, which is left out, narrows the least direct gap by 0.12 eV, and may move the onsets by as much."]}, "run_times": {"this_property": ["HSE06 single point with band energies (38 atoms, 24 k-points, bands at 6 k-points): 54 s on 32 vCPUs (Intel Xeon).", "r²SCAN+rVV10 single point with independent-particle optics (38 atoms, 40 k-points, 199 bands, k·p interpolation between the k-points): 64 s on 16 vCPUs (Intel Xeon).", "r²SCAN+rVV10 single point with independent-particle optics (38 atoms, 40 k-points, 1 k-point for the optics, 67 empty bands): 37 s on 16 vCPUs (Intel Xeon).", "Together these used 56 vCPU-minutes."]}}